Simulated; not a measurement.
{"film": "amorphous In–Zn oxide (In:Zn = 1:2)", "defect": "one H in an oxygen vacancy", "method": "Plane-wave PAW DFT in VASP 6.6.1, with the potentials In_d, Ga_d_GW, Zn, O and H, at 450 eV, in a periodic amorphous cell of about 72 metal atoms, made self-consistent at the one k-point (¼, ¼, ¼). Each run begins with a rough one in PBEsol, which in a charged cell gives a BRMIX warning, as it starts from neutral atoms. Every run is a single point at a structure that r²SCAN relaxed in our DFT code, in a cell that a learned potential had quenched. A defect's structure is a minimum from a search about one site. It needn't be the lowest there, nor its charge the stable one. The cell has one defect for about 100 O, and a uniform background cancels any charge. Its O are matched to the perfect film's by the least movement, which also names any vacant site, and a distance from the defect is from the nearest of that site and its H. r²SCAN and LAK are meta-GGAs, and HSE06 is a screened hybrid. A quadrupole coupling, as NMR sees it, is C_Q = eQV_zz/h, where V_zz is the largest principal value in size of the electric field gradient at the nucleus, with the atoms at rest and no spin. η is that tensor's asymmetry, from 0 to 1, and near 1 the sign of C_Q means little. Q is 2.85783 for ²H, −25.58 for ¹⁷O, 772 for ¹¹⁵In, 107 for ⁷¹Ga and 122 for ⁶⁷Zn, in mb (Pyykkö, Mol. Phys. 116, 1328, 2018), the last good to 8%. The cores are frozen, so their polarisation is left out. The atoms described are any H, any hydroxyl's O, the nearest metal to any H on metal and, where electrons are trapped, the nearby metal or pair of metals whose spheres gain most s electrons in r²SCAN. Beside an H, those must also match the metals that hold the electrons in our DFT code. If that leaves no O or no metal, the most changed one is added, which is that within 4 Å whose 1s level the defect moves most, up or down. In, Ga and Zn count as bonded to O within 2.65, 2.35 and 2.5 Å, and to H within 2.45, 2.2 and 2.25, and H to O within 1.3.", "film's_making": "The film is modelled by 7 cubic, periodic and stoichiometric cells of 156 atoms, with no surface and no hydrogen of their own. A learned potential cooled each from a melt, at 10 K/ps from 1,900 to 700 K, at no pressure. 1 more of this film's cells was dropped for beginning to crystallise. r²SCAN relaxed the cells to zero pressure, though a cube keeps a shear stress of about 1 GPa, and aged them: it put a vacancy (neutral, and +2) or a proton at each O, or a hydride beside each metal atom, relaxed, undid that and relaxed again, and kept any form that was over 0.04 eV lower with no O–O or metal–metal bond. A wider search can still find lower ones. A sputtered or ALD film isn't made so, and its structure may differ.", "known_errors": "Against PySCF's r²SCAN with all electrons in 11 small molecules, the gradients at In, Ga and Zn were on average 10 to 12% too small with the usual potentials, and 2 to 4% with semicore ones, which free the next s and p shells. With either they were about 4% too small at O, and 3% too large at H. In four cells of amorphous InGaZnO₄, semicore potentials raised In's by 10%, Ga's by 9% and Zn's by 4%. No value here is corrected for that. In five defects' cells with the usual potentials, a cutoff of 600 eV or four k-points moved an element's in r²SCAN by under 1% on average. No larger cell was tried, and no second code has repeated a film.", "lab_check": "Against seven measured couplings of Zn, Ga and O in crystalline oxides and hydroxides, r²SCAN's median miss was 20%, which misses our bar of 15%, LAK's 20% and HSE06's 18%. r²SCAN's were 20 to 26% too small at three Ga, 43% at the one Zn, and up to 17% too large at three O. With semicore potentials, which we tried afterwards, its median miss was 18%. We found none at In or H, or in a film.", "series": "Quadrupole couplings: single H atoms in oxygen vacancies in amorphous In–Zn oxide (In:Zn = 1:2)", "cell": {"name": "cell 4, site 141", "atoms_with_no_defect": "In24 Zn48 O84", "side_Å": 12.48, "film's_density_g/cm³": 6.17}, "charge": "+1", "hydrogen_is": "H on metal", "metals_about_the_vacant_site_in_the_perfect_film": "InZn3", "atoms_within_4_Å_of_the_defect_or_described_below,_by_their_numbers_in_this_cell,_xyz_in_Å": "the vacant site: -0.10 -0.54 -0.40; H 155: 0.00 0.00 0.00; Zn 25: -1.12 0.65 -1.09; Zn 54: 1.60 0.45 -0.42; Zn 45: -1.47 -0.67 1.42; O 89: -1.01 -1.05 -2.40; O 112: 2.43 -1.34 -0.31; O 74: -2.65 0.22 0.13; O 76: -0.52 -3.20 -0.01; O 104: -0.76 0.86 2.47; Zn 33: -0.01 2.36 1.43; In 18: 1.36 -2.52 1.03; O 103: 1.82 2.09 0.66; O 92: -1.22 2.65 -0.09; O 143: 1.63 0.85 -2.33; O 123: 0.04 -1.70 2.43; In 4: -0.44 -3.09 -2.07; Zn 59: 0.84 -0.65 -3.33; O 94: 1.39 -2.48 -2.94; O 84: -2.18 1.50 -2.44; Zn 62: -2.32 -3.26 0.68; In 23: 0.75 -0.07 3.67; O 107: 2.68 0.05 2.95", "about_this_form": ["The film doesn't go back once this defect is undone, so its changes include a lasting rearrangement."], "nuclei": [{"nucleus": "²H of atom 155", "is": "an H on metal", "neighbours_(and_how_many_O_each_metal_has)": "Zn at 1.69 Å (4 O), Zn at 1.71 Å (3 O), Zn at 2.15 Å (4 O); nearest O at 2.67 and 2.73 Å", "C_Q_MHz": {"r²SCAN": -0.043, "LAK": -0.044, "HSE06": -0.045}, "η": {"r²SCAN": 0.94, "LAK": 0.94, "HSE06": 0.92}}, {"nucleus": "¹⁷O of atom 94", "is": "the most changed O within 4 Å", "neighbours_(and_how_many_O_each_metal_has)": "Zn at 1.95 Å (5 O), Zn at 1.95 Å (4 O), Zn at 2.01 Å (5 O), In at 2.11 Å (5 O)", "from_the_defect_Å": 3.52, "in_the_perfect_film": "Zn at 1.94 Å (4 O), Zn at 2.05 Å (4 O), Zn at 2.07 Å (5 O), In at 2.10 Å (5 O)", "moved_from_there_Å": 0.33, "in_the_perfect_film_in_r²SCAN": {"C_Q_MHz": -3.26, "η": 0.78}, "C_Q_MHz": {"r²SCAN": -2.35, "LAK": -2.21, "HSE06": -2.54}, "η": {"r²SCAN": 0.83, "LAK": 0.81, "HSE06": 0.81}}, {"nucleus": "⁶⁷Zn of atom 25", "is": "the nearest metal to an H on metal", "neighbours": "O at 1.92, 2.01, 2.14 and 2.25 Å; H at 1.69 Å; nearest metal Zn at 2.80 Å", "from_the_defect_Å": 1.69, "in_the_perfect_film": "O at 1.89, 1.93, 2.07, 2.12 and 2.40 Å; nearest metal Zn at 2.82 Å", "moved_from_there_Å": 0.3, "in_the_perfect_film_in_r²SCAN": {"C_Q_MHz": -28.7, "η": 0.5}, "C_Q_MHz": {"r²SCAN": -22.3, "LAK": -23.1, "HSE06": -23.7}, "η": {"r²SCAN": 0.62, "LAK": 0.62, "HSE06": 0.59}}], "other_atoms_within_4_Å": {"columns": "the atom (and its neighbours), its distance from the defect in Å, C_Q in MHz in the perfect film in r²SCAN, the same here in r²SCAN, LAK and HSE06, and η here in r²SCAN", "rows": ["Zn 54 (3 O and 1 H, was 4 O) 1.71 -10.1 14.3 14.2 14.2 0.75", "Zn 45 (4 O and 1 H, was 5 O) 2.15 -16.8 29.5 30.2 29.9 0.31", "O 89 (In2Zn2, was In3Zn) 2.25 4.54 -2.33 -2.12 -2.55 0.92", "O 112 (InZn3) 2.65 3.51 3.39 3.20 3.57 0.59", "O 74 (In2Zn2, was In2Zn3) 2.66 2.63 2.92 2.80 3.09 0.50", "O 76 (In2Zn2) 2.72 2.08 2.63 2.47 2.77 0.45", "O 104 (InZn3) 2.73 2.82 -2.37 -2.34 -2.39 0.91", "Zn 33 (4 O) 2.76 -10.2 -12.8 -13.0 -13.2 0.98", "In 18 (5 O) 2.84 -149 -142 -141 -149 0.89", "O 103 (InZn3) 2.85 -1.81 -1.84 -1.77 -1.98 0.29", "O 92 (In2Zn2) 2.92 2.35 2.75 2.60 2.98 0.95", "O 143 (InZn3) 2.94 -1.68 -1.55 -1.53 -1.54 0.68", "O 123 (In2Zn2) 2.96 -3.95 -3.41 -3.20 -3.61 0.51", "In 4 (5 O) 3.07 187 141 141 148 0.90", "Zn 59 (5 O, was 4 O) 3.07 14.7 15.4 15.9 15.8 0.84", "O 84 (InZn2) 3.56 2.93 2.84 2.58 3.03 0.71", "Zn 62 (4 O) 3.67 -14.1 -13.5 -13.8 -14.1 0.52", "In 23 (6 O) 3.75 -138 -127 -125 -135 0.51", "O 107 (InZn2) 3.99 4.57 4.32 4.02 4.56 0.34"]}, "run_times": ["r²SCAN ground state, with core levels and field gradients, in VASP, 2 runs (156 atoms): 530 to 675 s each on 16 vCPUs (AMD EPYC).", "LAK ground state, with core levels and field gradients, in VASP (156 atoms): 997 s on 16 vCPUs (AMD EPYC).", "HSE06 ground state, with core levels and field gradients, in VASP (156 atoms): 3,055 s on 16 vCPUs (AMD EPYC)."]}